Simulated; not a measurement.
{"formula": "AuAsO2", "space_group": "C2", "property": "Mössbauer parameters", "of": {"nucleus": "197Au"}, "method": {"name": "r²SCAN+rVV10", "program": "dft", "known_error": "Those of linear gold(I) were 11 to 38% too small, and those of square-planar gold(III) up to 1.9 mm/s off, most of all where the measured one is near zero."}, "notes": ["Spin–orbit coupling is left out, which can move the gradients at and beside Au. In our tests it moved some heavy elements' by next to nothing, and Bi's in Bi₂Se₃ by over half.", "The remaining notes are on the crystal's structure and ground state.", "In our tests on compounds of Rh, Ir, Pd, Pt or Au with oxygen or a halogen, the gap in r²SCAN+rVV10 was typically 30 to 50% narrower than HSE06's, which may itself be too wide.", "With spin–orbit coupling a gap in r²SCAN+rVV10 is usually too narrow, so it needn't be nearer the real one than the gap without."], "structure": {"cell": {"a": 9.937, "b": 4.522, "c": 6.137, "beta": 93.74}, "sites": [["Au", "4c", 0.0062, 0, 0.2652], ["As", "4c", 0.2043, 0.1966, 0.8267], ["O", "4c", 0.1754, 0.4722, 0.0259], ["O", "4c", 0.1978, 0.8565, 0.3525]], "relaxed_in": "r²SCAN+rVV10", "starting_structure": "a calculated one from the Alexandria database"}, "values": {"sites": {"Au": {"isomer_shift_mm_per_s": null, "quadrupole_splitting_mm_per_s": -4.42, "Vzz_1e21_V_per_m2": -41.3, "asymmetry": 0.23, "Vzz_axis": "towards a neighbouring O"}}}, "ground_state": {"method": "r²SCAN+rVV10", "program": "dft", "energy_above_hull_meV_per_atom": 155, "magnetic_order": "none"}, "notes_on_the_results": {"notes": ["The parameters are for atoms at rest. Velocities are for the γ ray of 77.3 keV. The splitting has the sign of eQVzz, for the ground level's tabulated quadrupole moment Q of +547 mb (Stone, IAEA, INDC(NDS)-0833, 2021).", "At Au the isomer shift comes out as +1.81 mm/s.", "By Löwdin's projections in the DFT code, Au's d orbitals hold 9.62 electrons, and dxy + dx²−y² − (dxz + dyz)/2 − dz² is +0.29, with z along the axis of Vzz. These counts move charge from anions to cations, so they compare only between sites with like neighbours, and to about 0.03 electron. A positive imbalance makes Vzz more positive, but uneven p orbitals, which aren't counted, often outweigh it.", "The isomer shift is against a source in Pt, from the density at the nucleus by a straight line that is fitted to the measured shifts of 12 sites. It misses those by nearly a fifth of their range, so the shift isn't given as a value."]}, "run_times": {"this_property": ["r²SCAN+rVV10 single point with electric field gradients (8 atoms, 288 k-points): 17 s on 4 vCPUs (Intel Xeon).", "r²SCAN+rVV10 single point (8 atoms, 288 k-points): 41 s on 4 vCPUs (AMD EPYC).", "Together these used 3.9 vCPU-minutes."]}}